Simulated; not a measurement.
{"title": "The residual resistivity of Ru2Al3 (Os2Al3 type) with vacancies on sites of Al, 3.0 for each 100 of all its sites, which is 5% of its Al sites", "composition, at.%": {"Al": 58.8, "Ru": 41.2}, "the perfect crystal": "Ru2Al3 (Os2Al3 type), I4/mmm (139)", "series": ["The residual resistivity of Ru2Al3 (Os2Al3 type) with vacancies on sites of Al", "The residual resistivity of Ru2Al3 (Os2Al3 type) with defects, about 3 for each 100 of all the crystal's sites", "The residual resistivity of aluminides with vacancies on sites of Al, about 3 for each 100 of all the crystal's sites"], "method": "The Kubo–Greenwood formula, summed by our own script on the levels and velocities of plane-wave PAW DFT in VASP 6.6.1, in r²SCAN, PBEsol and LDA, all on structures that PBEsol relaxed at 400 eV on 2×2×2 k-points. Each method has one self-consistent run on each cell, on 8 other inequivalent k-points, at 400 eV, with a Gaussian smearing of 0.1 eV and the PBE PAW datasets Al and Ru. The runs have no spin, and no moments were tried. A periodic cell conducts perfectly by itself, so each one's conductivity, as a mean over directions, was summed with an added scattering rate η of 0.1 to 0.5 eV (a Lorentzian's half width), and fitted to 1/(ρ + aη) + cη. The result is the cells' mean ρ, and the extrapolation is our own. The atoms are at rest, so it leaves out phonons, as well as grain boundaries, surfaces, spin–orbit coupling and localisation beyond the cell.", "structures found by": "Three supercells of different shapes each had 120 Al and 80 Ru sites. In each, 6 random Al atoms were taken out. Each cell was shaken and relaxed on the learned potential PET-MAD, and PBEsol then relaxed its atoms and its cell. The disorder is frozen in, and wasn't annealed. We didn't calculate whether the crystal would hold so much, or would hold it in this form, so a real film may instead have other defects, clusters or a second phase.", "our tests": "We compared about 680 of our results with about 3 defects for each 100 sites, in PBEsol, with the dilute limit by another method and program, which they needn't match exactly. In hosts with ample carriers, about 530 defects with no spin gave a median of 0.99 times that limit, with four fifths between 0.78 and 1.22 times, and all between 0.3 and 2.5. Another 70 weak scatterers, whose limit is under 5 µΩ·cm, gave 0.8 to 2.3 times, and 34 that were run with spin 0.2 to 1.9. In semimetals and other hosts with few carriers, 46 gave 0.1 to 3.3 times. That leaves out the cases that we call unresolved and ten whose guests lay in another place, and no larger amount was compared. The functionals share these errors, so their spread is no bound on them.", "lab check": "This method narrowly passed its lab check on crystals. r²SCAN (or PBEsol, for three with moments) was off by a factor of 1.32 on average, where our limit for passing is 1.35, against the measured residual resistivities of 21 crystals with 2 to 26% of vacancies or solutes. It gave 0.6 to 1.3 times the measured value, but 3.5 times for one nitride whose perfect crystal is unstable. It put in the right order all ten pairs that differ only in amount, and whose measured values differ by over 20%. None had interstitials or exchanged atoms, and none was of NiAl, TiN, Ru, Mo, Rh or Ir.", "doubts": ["Some of these results are doubtful; see the notes after them."], "results": {"r²SCAN": {"the residual resistivity, in µΩ·cm": 55.5, "the same from each cell alone, µΩ·cm": [50.4, 43.4, 72.8], "the same from η of 0.2 to 0.6 eV, µΩ·cm": 63.4, "the same for the perfect crystal, which should give zero, µΩ·cm": 1.3, "states at the Fermi level, per eV and atom": 0.36, "the perfect crystal's states there": 0.24}, "PBEsol": {"the residual resistivity, in µΩ·cm": 49.9, "the same from each cell alone, µΩ·cm": [43.7, 41.3, 64.8], "the same from η of 0.2 to 0.6 eV, µΩ·cm": 57.7, "the same for the perfect crystal, which should give zero, µΩ·cm": 1.5, "states at the Fermi level, per eV and atom": 0.41, "the perfect crystal's states there": 0.26}, "LDA": {"the residual resistivity, in µΩ·cm": 49.1, "the same from each cell alone, µΩ·cm": [42.9, 40.7, 63.8], "the same from η of 0.2 to 0.6 eV, µΩ·cm": 56.8, "the same for the perfect crystal, which should give zero, µΩ·cm": 1.5, "states at the Fermi level, per eV and atom": 0.41, "the perfect crystal's states there": 0.26}}, "the methods' range, as % of their mean": 12, "the resistivity over the number of defects for each 100 of all the sites, µΩ·cm": {"r²SCAN": 18, "PBEsol": 17, "LDA": 16}, "the relaxed cells, in PBEsol": {"density, g/cm³": 6.97, "the perfect crystal's density, g/cm³": 6.97, "swelling over the perfect crystal with as many sites, % by volume (unsure by 0.5 points or more)": -1.3, "the largest principal strain of any cell against the perfect crystal, at equal volumes, % (unsure by up to 2 points)": 0.4, "rms move of the atoms from their sites, Å": 0.08, "shortest and typical distance from an atom of the first element to the nearest of the second, Å": {"Ru–Ru": [2.52, 3.0], "Ru–Al": [2.46, 2.5], "Al–Al": [2.59, 2.68]}}, "the first cell": {"vectors, Å": [[12.262, -6.132, 0.004], [-6.131, -12.265, 0.0], [-0.004, 0.002, -14.178]], "atoms, Å": [["Al", 4.56, -16.88, -7.09], ["Al", 4.61, -16.88, -9.86], ["Al", 4.57, -16.82, -4.32], ["Al", -1.5, -13.76, -7.08], ["Al", -1.64, -13.9, -9.89], ["Al", -1.53, -13.8, -4.34], ["Al", 1.54, -13.84, -7.09], ["Al", 1.49, -13.78, -9.84], ["Al", 3.1, -15.34, -14.15], ["Al", 2.97, -15.22, -2.81], ["Al", 3.08, -15.31, -11.38], ["Al", 4.53, -13.86, -7.09], ["Al", 4.66, -13.75, -9.79], ["Al", 4.61, -13.78, -4.39], ["Al", 6.11, -15.33, 0.0], ["Al", 6.15, -15.3, -2.79], ["Al", 6.16, -15.31, -11.38], ["Al", 7.67, -13.79, -9.63], ["Al", 7.69, -13.81, -4.54], ["Al", -4.66, -10.81, -7.11], ["Al", -4.59, -10.73, -9.81], ["Al", -4.57, -10.71, -4.38], ["Al", -3.06, -12.25, -0.01], ["Al", -3.04, -12.24, -2.77], ["Al", -3.06, -12.24, -11.41], ["Al", -1.58, -10.69, -9.69], ["Al", -1.5, -10.76, -4.49], ["Al", -0.06, -12.26, -14.14], ["Al", 0.09, -12.34, -2.82], ["Al", -0.07, -12.26, -11.37], ["Al", 1.5, -10.73, -7.1], ["Al", 1.51, -10.74, -9.84], ["Al", 1.53, -10.7, -4.34], ["Al", 3.1, -12.23, -14.16], ["Al", 2.96, -12.37, -2.83], ["Al", 3.08, -12.27, -11.38], ["Al", 4.51, -10.68, -7.08], ["Al", 4.64, -10.75, -9.81], ["Al", 4.59, -10.79, -4.36], ["Al", 6.14, -12.24, -14.17], ["Al", 6.17, -12.29, -2.75], ["Al", 6.2, -12.25, -11.43], ["Al", 7.73, -10.66, -9.8], ["Al", 7.66, -10.75, -4.49], ["Al", -3.05, -9.21, 0.0], ["Al", -3.06, -9.21, -2.76], ["Al", -3.09, -9.18, -11.42], ["Al", -1.47, -7.6, -7.12], ["Al", -1.56, -7.66, -9.8], ["Al", -1.58, -7.68, -4.4], ["Al", 0.0, -9.21, -14.18], ["Al", -0.03, -9.2, -2.77], ["Al", -0.03, -9.2, -11.39], ["Al", 1.54, -7.62, -7.1], ["Al", 1.52, -7.65, -9.86], ["Al", 1.53, -7.68, -4.33], ["Al", 3.06, -9.22, -14.17], ["Al", 3.07, -9.21, -2.75], ["Al", 3.06, -9.21, -11.41], ["Al", 4.6, -7.64, -7.1], ["Al", 4.6, -7.68, -9.85], ["Al", 4.61, -7.68, -4.33], ["Al", 6.13, -9.22, 0.0], ["Al", 6.14, -9.24, -2.78], ["Al", 6.14, -9.2, -11.42], ["Al", 7.58, -7.6, -7.08], ["Al", 7.75, -7.76, -9.89], ["Al", 7.66, -7.69, -4.33], ["Al", 9.19, -9.2, -14.14], ["Al", 9.18, -9.21, -2.76], ["Al", 10.79, -7.61, -7.09], ["Al", 10.58, -7.81, -9.88], ["Al", 10.71, -7.67, -4.31], ["Al", -3.06, -6.13, -14.17], ["Al", 9.16, -12.28, -2.78], ["Al", 9.17, -12.28, -11.38], ["Al", -1.43, -4.63, -7.08], ["Al", -1.65, -4.49, -9.9], ["Al", -1.56, -4.61, -4.34], ["Al", -0.01, -6.08, -14.14], ["Al", -0.01, -6.15, -2.76], ["Al", -0.01, -6.07, -11.4], ["Al", 1.5, -4.63, -7.08], ["Al", 1.64, -4.48, -9.92], ["Al", 1.54, -4.6, -4.3], ["Al", 3.07, -6.13, -0.01], ["Al", 3.08, -6.14, -2.75], ["Al", 3.06, -6.15, -11.44], ["Al", 4.65, -4.62, -7.07], ["Al", 4.49, -4.51, -9.92], ["Al", 4.62, -4.56, -4.3], ["Al", 6.13, -6.12, -14.15], ["Al", 6.14, -6.13, -2.75], ["Al", 6.13, -6.14, -11.41], ["Al", 7.65, -4.62, -7.1], ["Al", 7.66, -4.6, -9.86], ["Al", 7.66, -4.6, -4.33], ["Al", 9.2, -6.11, 0.0], ["Al", 9.19, -6.13, -2.75], ["Al", 9.19, -6.14, -11.43], ["Al", 0.0, -3.07, 0.0], ["Al", 0.0, -3.06, -2.76], ["Al", -0.01, -3.06, -11.45], ["Al", 1.47, -1.52, -7.08], ["Al", 1.64, -1.64, -9.91], ["Al", 1.55, -1.51, -4.32], ["Al", 3.08, -3.06, -14.15], ["Al", 3.06, -3.06, -2.75], ["Al", 6.09, -3.09, -14.16], ["Al", 0.11, -15.22, -2.81], ["Al", 6.11, -3.07, -11.42], ["Al", -0.01, -0.04, -14.14], ["Al", 6.13, -18.37, -2.76], ["Al", 0.0, -0.08, -11.39], ["Ru", 4.62, -16.87, -12.64], ["Ru", 4.59, -16.83, -1.52], ["Ru", -1.58, -13.82, -12.65], ["Ru", -1.5, -13.79, -1.53], ["Ru", 1.53, -13.79, -12.61], ["Ru", 1.53, -13.79, -1.29], ["Ru", 3.02, -15.32, -5.59], ["Ru", 3.06, -15.34, -8.61], ["Ru", 4.62, -13.78, -12.65], ["Ru", 4.59, -13.79, -1.52], ["Ru", 6.11, -15.35, -5.61], ["Ru", 6.11, -15.37, -8.56], ["Ru", 7.67, -13.8, -12.7], ["Ru", 7.67, -13.81, -1.47], ["Ru", -4.61, -10.73, -12.66], ["Ru", -4.6, -10.72, -1.5], ["Ru", -3.07, -12.27, -5.62], ["Ru", -3.08, -12.32, -8.59], ["Ru", -1.55, -10.71, -12.67], ["Ru", -1.51, -10.74, -1.51], ["Ru", 0.13, -12.36, -5.55], ["Ru", -0.04, -12.27, -8.57], ["Ru", 1.52, -10.74, -12.65], ["Ru", 1.53, -10.76, -1.52], ["Ru", 3.0, -12.3, -5.58], ["Ru", 3.07, -12.26, -8.59], ["Ru", 4.61, -10.74, -12.65], ["Ru", 4.59, -10.77, -1.53], ["Ru", 6.12, -12.28, -5.8], ["Ru", 6.17, -12.21, -8.35], ["Ru", 7.71, -10.7, -12.65], ["Ru", 7.66, -10.75, -1.49], ["Ru", -3.04, -9.23, -5.77], ["Ru", -3.08, -9.19, -8.4], ["Ru", -1.54, -7.66, -12.66], ["Ru", -1.54, -7.67, -1.5], ["Ru", 0.02, -9.18, -5.62], ["Ru", 0.02, -9.17, -8.58], ["Ru", 1.51, -7.66, -12.67], ["Ru", 1.52, -7.67, -1.49], ["Ru", 3.06, -9.19, -5.59], ["Ru", 3.06, -9.19, -8.6], ["Ru", 4.59, -7.68, -12.68], ["Ru", 4.61, -7.68, -1.49], ["Ru", 6.11, -9.2, -5.61], ["Ru", 6.14, -9.19, -8.6], ["Ru", 7.69, -7.69, -12.67], ["Ru", 7.65, -7.67, -1.5], ["Ru", 9.21, -9.17, -5.63], ["Ru", 9.15, -9.24, -8.27], ["Ru", 10.68, -7.7, -12.67], ["Ru", 10.73, -7.66, -1.5], ["Ru", -3.03, -6.12, -5.67], ["Ru", 9.22, -12.19, -8.58], ["Ru", -1.59, -4.56, -12.65], ["Ru", -1.54, -4.61, -1.52], ["Ru", 0.02, -6.13, -5.56], ["Ru", 0.02, -6.07, -8.66], ["Ru", 1.58, -4.56, -12.67], ["Ru", 1.53, -4.61, -1.5], ["Ru", 3.07, -6.13, -5.57], ["Ru", 3.06, -6.11, -8.61], ["Ru", 4.56, -4.59, -12.67], ["Ru", 4.62, -4.58, -1.53], ["Ru", 6.12, -6.13, -5.57], ["Ru", 6.12, -6.12, -8.64], ["Ru", 7.67, -4.59, -12.66], ["Ru", 7.66, -4.57, -1.5], ["Ru", 9.19, -6.13, -5.57], ["Ru", 9.19, -6.16, -8.6], ["Ru", 0.01, -3.06, -5.56], ["Ru", 0.0, -3.06, -8.62], ["Ru", 1.58, -1.56, -12.67], ["Ru", 1.53, -1.51, -1.5], ["Ru", 3.06, -3.07, -5.56], ["Ru", 3.06, -3.08, -8.39], ["Ru", 0.04, -15.31, -5.58], ["Ru", 6.09, -3.09, -8.61], ["Ru", 12.24, -6.12, -5.56], ["Ru", -0.02, -0.06, -8.66]]}, "notes_on_the_results": {"doubts": ["In r²SCAN the cells differ so much that the value is over 15% unsure."]}, "run_times": ["relaxations with the learned potential PET-MAD, and not DFT, 4 runs (194 to 200 atoms): 21 to 26 s each on 4 vCPUs (AMD EPYC, Intel Xeon).", "PBEsol relaxation, in VASP, 5 runs (194 to 200 atoms): 386 to 1,949 s each on 32 vCPUs (AMD EPYC, Intel Xeon).", "r²SCAN single point with optical matrix elements, in VASP, 6 runs (194 to 200 atoms): 910 to 3,185 s each on 32 vCPUs (AMD EPYC, Intel Xeon).", "PBEsol single point with optical matrix elements, in VASP, 6 runs (194 to 200 atoms): 976 to 1,742 s each on 32 vCPUs (AMD EPYC).", "LDA single point with optical matrix elements, in VASP, 6 runs (194 to 200 atoms): 733 to 1,641 s each on 32 vCPUs (AMD EPYC, Intel Xeon)."]}